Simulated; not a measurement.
{"formula": "RbGd(SO4)2·H2O", "space_group": "P2_1/c", "property": "Bader charges", "method": {"name": "r²SCAN, with Bader's analysis of the density", "program": "our DFT code", "known_error": "In our tests on over 100 crystals, our DFT code's and VASP's mean charges of an element differed by 0.01 e in the median, and by about 0.3 e at most, in perchlorates, where our DFT code's match a calculation with all the electrons."}, "notes": ["Sites are numbered by element in the order of the structure's list, and are given only where an element's atoms differ by 0.05 e or more.", "A Bader charge is not an oxidation state: in a salt it's usually smaller, and in an alloy it also counts how the atoms share the space.", "Our own script averages the atoms' charges, and gives any maximum of the density on a bond between two like atoms of a non-metal or metalloid to those atoms.", "The remaining notes are on the crystal's structure and ground state.", "The gap in r²SCAN is typically 20 to 30% too narrow, by our tests.", "r²SCAN can choose the wrong magnetic order, or give one to a crystal that really has none."], "caution": "The crystal's structure or ground state is in some doubt; see the notes after the results.", "structure": {"cell": {"a": 10.299, "b": 8.334, "c": 10.476, "beta": 119.43}, "sites": [["Rb", "4e", 0.2073, 0.1591, 0.1798], ["Gd", "4e", 0.255, 0.64, 0.039], ["H", "4e", 0.3283, 0.5178, 0.4798], ["H", "4e", 0.4436, -0.0601, 0.1386], ["S", "4e", 0.057, 0.6357, 0.1839], ["S", "4e", 0.5057, 0.706, 0.9024], ["O", "4e", 0.069, 0.7397, 0.5877], ["O", "4e", 0.0859, 0.7069, 0.3241], ["O", "4e", 0.0957, 0.0678, 0.3882], ["O", "4e", 0.1676, 0.5111, 0.2038], ["O", "4e", 0.3422, 0.5835, 0.5622], ["O", "4e", 0.3787, 0.6205, 0.902], ["O", "4e", 0.4048, 0.0902, 0.6301], ["O", "4e", 0.4025, 0.2115, -0.0406], ["O", "4e", 0.4447, 0.6769, 0.2795]], "relaxed_in": "r²SCAN", "starting_structure": "a calculated one from the Materials Project"}, "values": {"mean_charges_e": {"Rb": 0.91, "Gd": 2.33, "H": 0.64, "S": 4.09, "O": -1.41}, "charges_of_unlike_sites_e": {"O1": -1.42, "O2": -1.44, "O3": -1.44, "O4": -1.42, "O5": -1.24, "O6": -1.43, "O7": -1.43, "O8": -1.43, "O9": -1.44}, "mean_basin_volumes_Å3": {"Rb": 25.9, "Gd": 14.1, "H": 2.1, "S": 3.4, "O": 15.7}}, "ground_state": {"method": "r²SCAN", "program": "our DFT code", "energy_above_hull_meV_per_atom": 0, "magnetic_order": "ferromagnetic", "kind_of_order_is_decided_in_this_method": false}, "notes_on_the_results": {"notes": ["The remaining notes are on the crystal's structure and ground state.", "The crystal's relaxation moved far from the starting structure.", "The magnetic order is undecided, since the lowest states are too close to rank with confidence."]}, "run_times": {"this_property": ["Our DFT code, r²SCAN single point with Bader charges (60 atoms, 60 k-points, spin-polarised): 3.3 min on 16 vCPUs (AMD EPYC)."]}}